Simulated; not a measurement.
{"formula": "Ni6PdPt2", "space_group": "P4_2/mnm", "property": "relaxed structure and formation energy", "method": {"name": "r²SCAN", "program": "dft", "known_error": "On magnetic metals in our tests, it missed measured formation enthalpies by 0.08 eV per atom and volumes by 2% on average. Its competing phases and elements may have used any of our builds. Put on one zero, their energies agreed within 0.13 meV per atom in nine of ten, but about one magnetic run in fifty ended in another state."}, "notes": ["A learned potential took the relaxation's first steps, and DFT finished it. No distortion of lower symmetry was looked for, except any that an order of spins or orbitals brings, so the crystal may be unstable against one.", "The values with spin–orbit coupling rest on a further run, with no atom moved and the spins started along c. All the others leave it out.", "The hull is built from a list of measured and predicted phases of these elements, in the same method. Most of those were relaxed by a learned potential and then loosely by DFT, which in a few left the potential's cell as it was.", "In our tests the cohesive energies of 22 transition metals missed by 0.4 eV per atom on average, and a compound carries its elements' errors in proportion.", "The states at the Fermi level are averaged over about 0.1 eV.", "A label such as Ni1 counts that element's sites, in the structure's order.", "The formation energy is relative to ferromagnetic fcc Ni, fcc Pd (ferromagnetic in r²SCAN, unlike the real metal; the moments lower that metal by about 10 meV per Pd atom) and fcc Pt.", "Our list of phases has no other structure of this formula, so none was compared.", "r²SCAN can give a metal moments that are too large, or that the real one lacks, and can choose the wrong order."], "values": {"formation_energy_eV_per_atom": -0.061, "energy_above_hull_meV_per_atom": 20, "cohesive_energy_eV_per_atom": 4.88, "band_gap_eV": 0.0, "states_at_fermi_level_per_eV_per_atom": 0.93, "unenhanced_sommerfeld_coefficient_mJ_per_K2_per_mol_of_atoms": 2.2, "density_g_per_cm3": 12.77, "volume_Å3_per_atom": 12.26, "magnetic_order": "ferromagnetic", "kind_of_order_is_decided_in_this_method": true, "net_moment_μB_per_formula_unit": 5.88, "formation_energy_with_spin_orbit_eV_per_atom": -0.058, "band_gap_with_spin_orbit_eV": 0.0, "states_at_fermi_level_with_spin_orbit_per_eV_per_atom": 1.01, "dimensions_of_bonding": 3, "is_polar": false, "nearest_neighbours_Å": {"Ni–Ni": 2.44, "Ni–Pt": 2.52, "Ni–Pd": 2.59}, "neighbours": {"Ni1": "6 Ni (2 at 2.52 and 4 at 2.66 Å), 4 Pt (2 at 2.52 and 2 at 2.65 Å) and 2 Pd at 2.59 Å [cuboctahedron]", "Ni2": "8 Ni at 2.44 to 2.66 Å, 3 Pt (1 at 2.54 and 2 at 2.60 Å) and 1 Pd at 2.63 Å [cuboctahedron]", "Pd": "8 Ni (4 at 2.59 and 4 at 2.63 Å) and 4 Pt at 2.69 Å [cuboctahedron]", "Pt": "10 Ni at 2.52 to 2.65 Å and 2 Pd at 2.69 Å [cuboctahedron]"}, "shortest_distances_of_other_pairs_Å": {"Pd–Pd": 3.72, "Pt–Pt": 3.72}, "lowest_mixture_of_other_formulas": [{"formula": "Ni3Pt", "space_group": "Pm-3m", "share_of_atoms": 0.815, "formation_energy_eV_per_atom": -0.09, "structure_is_from": "the Materials Project"}, {"formula": "NiPd3", "space_group": "P4/mmm", "share_of_atoms": 0.148, "formation_energy_eV_per_atom": -0.023, "structure_is_by_analogy": true}, {"formula": "NiPt", "space_group": "P4/mmm", "share_of_atoms": 0.037, "formation_energy_eV_per_atom": -0.132, "structure_is_from": "the Materials Project"}], "energy_above_that_mixture_meV_per_atom": 20}, "structure": {"cell": {"a": 7.702, "c": 3.721}, "sites": [["Ni", "4f", 0.3348, 0.3348, 0], ["Ni", "8i", 0.0079, 0.342, 0], ["Pd", "2a", 0, 0, 0], ["Pt", "4g", 0.3216, 0.6784, 0]], "relaxed_in": "r²SCAN", "before_relaxation": {"source": "a calculated one from the Alexandria database", "space_group": "P4_2/mnm", "cell": {"a": 7.77, "c": 3.75}, "sites": [["Ni", "4f", 0.3353, 0.3353, 0], ["Ni", "8i", 0.0073, 0.3417, 0], ["Pd", "2a", 0, 0, 0], ["Pt", "4g", 0.3226, 0.6774, 0]]}}, "run_times": {"relaxation_and_ground_state": ["The learned potential PET-OMat, first guess at the structure, which DFT may not use (18 atoms): 6 s on 4 vCPUs (Intel Xeon).", "r²SCAN single point, 6 runs (18 atoms): from 34 s to 50 s (both of those: 192 k-points, spin-polarised, light settings) on 4 vCPUs, summing to 4.2 min.", "r²SCAN single point, 13 runs (spin-polarised): from 16 s (18 atoms, 192 k-points, light settings) to 2.4 min (36 atoms, 200 k-points) on 16 vCPUs, summing to 10 min.", "r²SCAN relaxation, 2 runs (spin-polarised, 5 steps): 30 s (18 atoms, 160 k-points) and 2.2 min (36 atoms, 5×5×5 k-mesh) on 16 vCPUs (Intel Xeon).", "r²SCAN single point, 2 runs (18 atoms, 192 k-points, spin-polarised, light settings): 7.2 to 9.0 min each on 16 vCPUs (Intel Xeon).", "r²SCAN single point with band energies (18 atoms, 400 k-points, bands at 106 k-points, spin-polarised): 81 s on 16 vCPUs (Intel Xeon).", "r²SCAN single point with density of states (18 atoms, 108 k-points, 864-point k-mesh for the density of states, spin-polarised): 32 s on 16 vCPUs (Intel Xeon).", "r²SCAN+SOC single point with density of states (18 atoms, 108 k-points, 864-point k-mesh for the density of states): 1.8 min on 16 vCPUs (Intel Xeon).", "Together these used 9.1 vCPU-hours."]}}